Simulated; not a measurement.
{"formula": "Na2LiAsS4", "space_group": "I-42m", "property": "relaxed structure and formation energy", "method": {"name": "r²SCAN", "program": "dft", "known_error": "On compounds other than oxides and halides in our tests, it missed measured formation enthalpies by 0.06 eV per atom and volumes by 1.6% on average. Its competing phases and elements may have used any of our builds. Put on one zero, their energies agreed within 0.13 meV per atom in nine of ten, but about one magnetic run in fifty ended in another state."}, "notes": ["A learned potential took the relaxation's first steps, and DFT finished it. No distortion of lower symmetry was looked for, except any that an order of spins or orbitals brings, so the crystal may be unstable against one.", "The hull is built from a list of measured and predicted phases of these elements, in the same method. Most of those were relaxed by a learned potential and then loosely by DFT, which in a few left the potential's cell as it was.", "Our list of phases has no other structure of this formula, so none was compared.", "The gap in r²SCAN is typically 20 to 30% too narrow, by our tests."], "structure": {"cell": {"a": 7.165, "c": 6.398}, "sites": [["Na", "4c", 0, 0.5, 0], ["Li", "2a", 0, 0, 0], ["As", "2b", 0, 0, 0.5], ["S", "8i", 0.1711, 0.1711, 0.2941]], "relaxed_in": "r²SCAN", "before_relaxation": {"source": "a calculated one, made by putting other elements into a structure from the Materials Project or the Crystallography Open Database and relaxing it with the learned potential PET-OMat", "space_group": "P-42_1c", "cell": {"a": 7.217, "c": 6.463}, "sites": [["Na", "4d", 0, 0.5, 0.016], ["Li", "2a", 0, 0, 0], ["As", "2b", 0, 0, 0.5], ["S", "8e", 0.1674, 0.175, 0.2939]]}}, "values": {"formation_energy_eV_per_atom": -0.919, "energy_above_hull_meV_per_atom": 23, "cohesive_energy_eV_per_atom": 3.22, "band_gap_eV": 1.98, "gap_is_direct": true, "least_direct_gap_eV": 1.98, "density_g_per_cm3": 2.59, "volume_Å3_per_atom": 20.53, "magnetic_order": "none", "dimensions_of_bonding": 3, "is_polar": false, "nearest_neighbours_Å": {"As–S": 2.18, "Li–S": 2.56, "Na–S": 2.97}, "neighbours": {"Na": "8 S (4 at 2.97 and 4 at 3.26 Å) and 2 Na at 3.20 Å", "Li": "4 S at 2.56 Å [LiS₄, with angles of 85 and 123°]", "As": "4 S at 2.18 Å [AsS₄ tetrahedron]", "S": "1 As at 2.18 Å, 1 Li at 2.56 Å and 4 Na (2 at 2.97 and 2 at 3.26 Å)"}, "shortest_distances_of_other_pairs_Å": {"Na–Li": 3.58, "Na–As": 3.58}, "lowest_mixture_of_other_formulas": [{"formula": "Na3AsS4", "space_group": "P-42_1c", "share_of_atoms": 0.5, "formation_energy_eV_per_atom": -0.925, "structure_is_by_analogy": true}, {"formula": "NaLi2AsS4", "space_group": "I-42m", "share_of_atoms": 0.5, "formation_energy_eV_per_atom": -0.959, "structure_is_from": "Alexandria"}], "energy_above_that_mixture_meV_per_atom": 23}, "notes_on_the_results": {"notes": ["The crystal's relaxation began in space group P-42_1c with 16 atoms in the primitive cell, and ended within 0.03 Å of the higher symmetry of space group I-42m.", "Through its 8 S, Na shares faces with 2 Na, edges with 4 Na, 2 Li and 2 As, and corners with 8 Na, 4 Li and 4 As. Through its 4 S, Li shares edges with 4 Na and 2 As, and corners with 8 Na. Through its 4 S, As shares edges with 4 Na and 2 Li, and corners with 8 Na.", "The formation energy is relative to bcc Na, bcc Li, black As (not its usual form) and orthorhombic S₈.", "No moments survive from a start with parallel spins.", "The band gap is direct, at the zone-boundary point k = (1, 0, 0). Here k is in the reciprocal axes of the conventional cell."]}, "run_times": {"relaxation_and_ground_state": ["The learned potential PET-MAD, first guess at the structure, which DFT may not use (16 atoms): 20 s on 4 vCPUs (Intel Xeon).", "r²SCAN single point, 3 runs: from 9 s (8 atoms, 4×4×4 k-mesh, spin-polarised) to 22 s (8 atoms, 256 k-points) on 4 vCPUs (Intel Xeon), summing to 50 s.", "r²SCAN relaxation, 2 runs: 5 s (8 atoms, 4×4×4 k-mesh, 2 steps) and 22 s (16 atoms, 36 k-points, 6 steps) on 4 vCPUs (Intel Xeon).", "r²SCAN relaxation (16 atoms, 128 k-points, 2 steps): 9 s on 16 vCPUs (AMD EPYC).", "r²SCAN single point with band energies, 3 runs (8 atoms, 4×4×4 k-mesh): from 6 s (bands at 10 k-points) to 12 s (bands at 60 k-points) on 4 vCPUs (Intel Xeon), summing to 26 s.", "Together these used 11 vCPU-minutes."]}}